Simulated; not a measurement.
{"formula": "ScMnFe", "space_group": "Imma", "property": "electric field gradients and quadrupole couplings", "method": {"name": "r²SCAN", "program": "dft", "known_error": "In our tests on 74 crystals, none a known magnet or with a U, 83 quadrupole couplings lay typically 10% from the measured ones, but small ones can be far off, and in four salts with nearly degenerate d orbitals Fe's Mössbauer splittings were mostly 1.6 to 3 times too large."}, "notes": ["The gradients are for atoms at rest. Vzz is the tensor's principal value of largest size. A coupling is the size of eQVzz/h, for the isotope's tabulated quadrupole moment Q (Stone, IAEA, INDC(NDS)-0833, 2021).", "The gradients are those of the magnetic state, whose order, uneven filling of the orbitals or slight distortion can give a site a gradient or an asymmetry that the structure's symmetry forbids. Where it makes a site's atoms differ, the largest is given. An NQR line leaves out the hyperfine field of that order, which would split it.", "The remaining notes are on the crystal's structure and ground state.", "r²SCAN puts the magnetic metals Cr, Fe and Co too low in energy beside many of their compounds, so one that has been made can seem unstable, most of all where that element is among its competing phases.", "r²SCAN can give a metal moments that are too large, or that the real one lacks, and can choose the wrong order.", "r²SCAN's large moments on Mn made several metals' volumes over 5% too large in our tests."], "caution": "Some of these results are doubtful; see the notes after them.", "structure": {"cell": {"a": 5.038, "b": 5.055, "c": 7.321}, "sites": [["Sc", "4e", 0, 0.25, 0.626], ["Mn", "4c", 0.25, 0.25, 0.25], ["Fe", "4a", 0, 0, 0]], "relaxed_in": "r²SCAN", "starting_structure": "a calculated one from the Alexandria database"}, "values": {"sites": {"Sc": {"Vzz_1e21_V_per_m2": 0.84, "asymmetry": 0.81, "Vzz_axis": "towards a neighbouring Sc", "isotope": "45Sc", "quadrupole_coupling_size_MHz": 4.44, "highest_NQR_line_MHz": 0.886}, "Mn": {"Vzz_1e21_V_per_m2": -2.95, "asymmetry": 0.22, "isotope": "55Mn", "quadrupole_coupling_size_MHz": 23.5, "highest_NQR_line_MHz": 6.99}, "Fe": {"Vzz_1e21_V_per_m2": -2.75, "asymmetry": 0.36}}}, "ground_state": {"method": "r²SCAN", "program": "dft", "energy_above_hull_meV_per_atom": 91, "magnetic_order": "antiferromagnetic"}, "notes_on_the_results": {"notes": ["At Mn and Fe, a coarser mesh of k-points may change the gradient by up to a quarter, or by 0.04 × 10²¹ V/m² where it is small.", "Where the asymmetry is near 1, Vzz's sign and axis say little.", "The remaining notes are on the crystal's structure and ground state.", "In its magnetic order, a distortion shifts atoms by up to 0.08 Å, which is averaged out in the structure that is given."]}, "run_times": {"this_property": ["r²SCAN single point with electric field gradients, 2 runs (12 atoms, spin-polarised): 33 s (490 k-points) and 75 s (972 k-points) on 16 vCPUs (AMD EPYC)."]}}